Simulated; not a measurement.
{"formula": "ZrIr", "space_group": "Pm-3m", "property": "Bader charges", "method": {"name": "r²SCAN, with Bader's analysis of the density", "program": "our DFT code", "known_error": "In our tests on over 100 crystals, our DFT code's and VASP's mean charges of an element differed by 0.01 e in the median, and by about 0.3 e at most, in perchlorates, where our DFT code's match a calculation with all the electrons."}, "notes": ["A Bader charge is not an oxidation state: in a salt it's usually smaller, and in an alloy it also counts how the atoms share the space.", "Our own script averages the atoms' charges, and gives any maximum of the density on a bond between two like atoms of a non-metal or metalloid to those atoms.", "Electrons between the atoms, as in an electride, count as an atom's unless the density has a maximum there.", "The values leave out spin–orbit coupling.", "The remaining notes are on the crystal's structure and ground state.", "A real form can lie above another if it is made at high pressure or temperature. DFT can also misrank two forms, as r²SCAN puts rutile above anatase, and hcp Co above bcc."], "structure": {"cell": {"a": 3.293}, "sites": [["Zr", "1a", 0, 0, 0], ["Ir", "1b", 0.5, 0.5, 0.5]], "relaxed_in": "r²SCAN", "starting_structure": "a calculated one from the Materials Project"}, "values": {"mean_charges_e": {"Zr": 1.72, "Ir": -1.72}, "mean_basin_volumes_Å3": {"Zr": 12.6, "Ir": 23.1}}, "ground_state": {"method": "r²SCAN", "program": "our DFT code", "energy_above_hull_meV_per_atom": 129, "magnetic_order": "none"}, "notes_on_the_results": {"notes": ["The remaining notes are on the crystal's structure and ground state.", "The crystal lies 129 meV per atom above another structure of this formula, one from the Materials Project in space group Cmcm."]}, "run_times": {"this_property": ["Our DFT code, r²SCAN single point with Bader charges (2 atoms, 5,488 k-points): 4 s on 4 vCPUs (AMD EPYC)."]}}